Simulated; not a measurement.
{"fragment": "CH3C(CH)CC(CH2)CH3", "formula": "C7H9", "face": "Ru(10-11)", "about": "Part of a network of reactions for the thermal atomic layer deposition of Ru on itself. The slab was cut from the crystal at rev-vdW-DF2's lattice (a = 2.711, c = 4.276 Å), and is 6.5 Å thick, with its lowest 50% of atoms held. In rev-vdW-DF2 its surface energy is 10% above that of the lowest face that was tried, (0001). In rev-vdW-DF2's tests of this slab with Cl, CO and an adatom, a finer k-mesh than the energies' moved an energy of adsorption by up to 0.02 eV (1.0%), a wider cell (where the site was the same) by 0.008 eV (0.4%), and more held layers by 0.09 eV (4.8%), where the percentages are of those energies' mean size.", "method": "Plane-wave PAW DFT. rev-vdW-DF2 made the structures and vibrations, from starts that learned potentials proposed, and r²SCAN+rVV10, optB88-vdW and RPBE are single points on those structures. optB88-vdW is close kin to rev-vdW-DF2, so their agreement shows little, and RPBE has no dispersion, so it binds large fragments too weakly. A star marks what is adsorbed. Each fragment is alone in its cell on a clean face, where a film that grows is crowded and rough. Energies are electronic, with no zero-point energy unless they say so. The slab is Ru56, with its lowest 28 atoms held, in a cell of 0.93 nm² by 25 Å, with a dipole correction. Its k-mesh is 2×2 shifted for structures and 3×3 for energies, which are extrapolated from a Gaussian smearing of 0.2 eV. Each energy had a search for lower electronic states. rev-vdW-DF2's also tested for a magnet, and the other methods have spin only where it found one. Free molecules and solids were relaxed in rev-vdW-DF2 too, in cells and meshes of their own, and each method has one cutoff for them and the slab. Atoms count as bonded within 1.22 times the sum of their covalent radii plus 0.1 Å, and hollows of different stacking aren't told apart. Wavenumbers are with the slab held still, so by the reduced mass the stretch of a bond to one of its atoms is too low, by up to about half where that atom is much the lighter.", "search": "The learned potential PET-MAD relaxed 112 starts, which were made by docking it at random sites. It then tried 96 changes to the lowest. Another learned potential relaxed 144 more starts. DFT relaxed 5 of the proposed structures.", "known_errors": ["Against 9 binding energies of H, O and small molecules on Ru, Rh and Ir, derived from measurements, the mean absolute error was 0.33 eV (29% of the mean size) in rev-vdW-DF2, 0.49 (43%) in r²SCAN+rVV10, 0.33 (29%) in optB88-vdW and 0.29 (25%) in RPBE. In rev-vdW-DF2, all of them were too strong. RPBE's error is mostly that of NH₃ and two alkanes, which it binds too weakly or not at all. In rev-vdW-DF2, 7 differences between them of over 0.2 eV (0.61 on average) were 25% off, and 100% had the right sign. So rev-vdW-DF2 missed our pass mark (0.2 eV and 25%, with differences under 50% off and 85% right in sign). Trends between faces are barely tested. No measured case had a halogen, a precursor or a large ligand, or was on Mo or a compound.", "A random 75 early fragments were searched again, about three times as hard and from another seed. In rev-vdW-DF2 that found a state over 0.1 eV lower (3% of a mean formation energy) in 6 of them, by at most 0.8 eV. The larger ones among them had had about 50 to 65 starts on PET-MAD, where later ones have 112."], "first_starts_that_became_something_else_on_PET-MAD": {"CH3C(CH)CC(CH)CH3* + H*": 3, "cyclo[C(C(CH2)(CH3))C(CH3)CH]*": 2, "CH3C(C)CH2C(CH)CH3*": 1}, "formation_energy_eV": {"reaction": "7 CH4(g) → CH3C(CH)CC(CH2)CH3* + 9.5 H2(g)", "rev-vdW-DF2": 4.13, "r²SCAN+rVV10": 4.57, "optB88-vdW": 4.36, "RPBE": 6.82, "range": "2.69 eV, 54% of their mean size (0.44 eV without RPBE)", "signs": "agree"}, "in_rev-vdW-DF2": {"bonded": "C to 3 Ru (×2); C to 1 Ru (×2); C to 2 Ru; H to 1 Ru", "bonds_to_the_slab_Å": {"C1–Ru(s)": [2.02, 2.19, 2.4], "C3–Ru(s)": [2.29], "C8–Ru(s)": [2.11, 2.34, 2.44], "C9–Ru(s)": [2.15], "C10–Ru(s)": [2.23, 2.31], "H12–Ru(s)": [1.97]}, "own_bonds_Å": {"C1–C3": 1.44, "C3–C4": 1.52, "C3–C8": 1.45, "C8–C9": 1.47, "C9–C10": 1.46, "C10–H12": 1.15, "C9–C13": 1.52}, "bader_charge_e": -0.88, "bader_charges_e": {"C1": -0.38, "C3": -0.06, "C4": 0.03, "C8": -0.28, "C9": -0.09, "C10": -0.27, "C13": 0.03}, "work_function_eV": {"clean": 5.2, "with_it": 4.13}, "d_band_centre_of_the_bonded_atoms_when_clean_eV": -1.38, "largest_move_of_a_slab_atom_Å": 0.12, "wavenumbers_cm-1": "74 116 126 146 185 244 282 297 315 328 345 391 451 479 543 568 631 654 711 791 866 962 973 985 994 998 1056 1073 1179 1229 1260 1300 1318 1345 1355 1417 1422 1444 1454 2394 2734 2925 2933 2956 2990 3014 3033 3042", "poses_and_their_eV_above_it_on_the_structures_mesh": [["C to 3 Ru (×2); C to 1 Ru (×2); C to 2 Ru; H to 1 Ru", 0.0], ["C to 3 Ru; C to 1 Ru (×2); C to 2 Ru (×2); H to 1 Ru", 0.09], ["C to 2 Ru (×3); C to 1 Ru; H to 1 Ru", 0.12], ["C to 2 Ru (×2); C to 1 Ru (×2); C to 3 Ru; H to 1 Ru", 0.2], ["C to 3 Ru; C to 1 Ru (×3); C to 2 Ru", 0.23]], "structure_Å": "C1 0.00 0.00 1.44; H2 0.22 -0.94 2.00; C3 0.33 1.19 2.17; C4 0.94 0.99 3.55; H5 0.67 0.00 3.92; H6 2.04 1.06 3.54; H7 0.55 1.74 4.26; C8 0.04 2.49 1.59; C9 0.61 3.74 2.09; C10 0.01 5.01 1.69; H11 0.37 5.89 2.24; H12 -1.15 5.00 1.69; C13 1.73 3.85 3.11; H14 1.34 3.80 4.14; H15 2.49 3.07 2.98; H16 2.24 4.82 2.98; Ru(s) -1.06 -0.14 -0.28; Ru(s) 1.25 1.17 0.08; Ru(s) 1.17 -1.54 0.02; Ru(s) -1.02 2.56 -0.23; Ru(s) 1.24 3.95 0.04; Ru(s) -1.05 5.30 -0.25"}, "run_times": ["a search for a fragment's poses with the learned potential PET-MAD (72 atoms): 440 s on 16 vCPUs (AMD EPYC).", "relaxations with a learned potential, and not DFT (72 atoms): 25 s on one shared H100.", "rev-vdW-DF2 relaxation of a slab, 6 runs (56 to 72 atoms): 27 to 286 s each on 16 vCPUs (AMD EPYC, Intel Xeon).", "rev-vdW-DF2 single point on a slab, with a search for lower electronic states, 4 runs (56 to 72 atoms): 19 to 769 s each on 16 vCPUs (AMD EPYC, Intel Xeon).", "r²SCAN+rVV10 single point on a slab, with a search for lower electronic states, 2 runs (56 to 72 atoms): 107 to 203 s each on 16 vCPUs (AMD EPYC, Intel Xeon).", "optB88-vdW single point on a slab, with a search for lower electronic states, 2 runs (56 to 72 atoms): 68 to 165 s each on 16 vCPUs (Intel Xeon).", "RPBE single point on a slab, with a search for lower electronic states, 2 runs (56 to 72 atoms): 29 to 51 s each on 16 vCPUs (AMD EPYC).", "rev-vdW-DF2 force constants of an adsorbate by finite differences in the DFT code, 3 runs (72 atoms): 518 to 641 s each on 16 vCPUs (AMD EPYC, Intel Xeon)."]}